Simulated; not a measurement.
{"formula": "Y5ScAs6", "space_group": "C2/m", "property": "plasma frequency and Fermi velocity", "method": {"name": "r²SCAN", "program": "The DFT code and BoltzTraP2 26.3.1", "known_error": "In our tests on 28 metals, its plasma frequencies missed the measured ones by 13% in the median and were mostly too high, most of all in the magnets Fe and FeSn, at 1.7 and 2.6 times the measured."}, "notes": ["BoltzTraP2 interpolated the bands from 222 irreducible k-points. The sums over the Fermi surface are at 300 K, without spin–orbit coupling. The plasma frequency is Drude's, unscreened. All electrons are taken to have one mean free path λ, which isn't calculated. Correlations that make electrons heavier are left out."], "values": {"plasma_frequency_eV": 1.88, "rms_fermi_velocity_1e5_m_per_s": 6.31, "resistivity_times_mean_free_path_1e-16_ohm_m2": 89.9, "lowest_plasma_frequency_eV": 1.85, "highest_plasma_frequency_eV": 1.91, "resistivity_times_mean_free_path_along_best_axis_1e-16_ohm_m2": 87.2, "resistivity_times_mean_free_path_along_worst_axis_1e-16_ohm_m2": 91.7}, "structure": {"cell": {"a": 7.069, "b": 12.244, "c": 7.068, "beta": 109.49}, "sites": [["Y", "2a", 0, 0, 0], ["Y", "4g", 0, 0.3319, 0], ["Y", "4h", 0, 0.1662, 0.5], ["Sc", "2d", 0, 0.5, 0.5], ["As", "4i", 0.2565, 0, 0.7458], ["As", "8j", 0.2444, 0.3371, 0.7449]], "relaxed_in": "r²SCAN", "starting_structure": "a calculated one from the Alexandria database"}, "ground_state": {"method": "r²SCAN", "program": "dft", "energy_above_hull_meV_per_atom": 15, "magnetic_order": "none"}, "notes_on_the_results": {"notes": ["The plasma frequency is 1.91 eV at 4° from the normal to the ab plane, 1.87 along b and 1.85 at 4° from a, with a root mean square of 1.88. On their own k-mesh, these sums have 0.081 states per eV and atom at the Fermi level.", "The resistivity times λ is 87.2 × 10⁻¹⁶ Ω m² at 13° from the normal to the ab plane, 90.8 at 13° from a and 91.7 along b, with a harmonic mean of 89.9."]}, "run_times": {"this_property": ["r²SCAN single point with band energies, 3 runs (12 atoms, 180 k-points): from 16 s (bands at 88 k-points) to 25 s (bands at 320 k-points) on 16 vCPUs (AMD EPYC), summing to 66 s.", "BoltzTraP2, band interpolation and Boltzmann transport, 2 runs (12 atoms): 4 s (5 bands, 88 irreducible k-points) and 6 s (6 bands, 222 irreducible k-points) on 4 vCPUs (AMD EPYC).", "Together these used 18 vCPU-minutes."]}}